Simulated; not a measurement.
{"formula": "BaAgAs", "space_group": "P6_3/mmc", "property": "point defect", "of": {"defect": "O on As's site"}, "method": {"name": "r²SCAN+rVV10 supercell at one k-point, searched from several starting structures in PBEsol, corrected for its size, and set against HSE06's band edges", "program": "VASP 6.6.1, with our DFT code for the band edges and the permittivity, and pydefect 0.10.1 for the correction"}, "notes": ["O₂ is taken as no richer than at 1000 K and 1 bar, and all else is at 0 K."], "caution": "Some of these results are doubtful; see the notes after them.", "values": {"host_band_gap_eV": 0.69, "stable_charges": [1, 0, -1], "transition_levels": [{"charges": "+1/0", "above_valence_band_eV": 0.28, "below_conduction_band_eV": 0.41}, {"charges": "0/-1", "above_valence_band_eV": 0.45, "below_conduction_band_eV": 0.24}], "formation_energy_with_fermi_level_at_valence_band_top_eV": {"+1": 2.9, "0": 3.17, "-1": 3.62}, "formation_energy_with_fermi_level_in_mid_gap_eV": 3.17, "growth_for_these_energies": {"favours_the_defect": "most", "chemical_potentials_from_elements_at_0_K_eV": {"O": -3.25, "As": -0.43}, "in_equilibrium_with": ["elemental Ag", "solid BaO from the Materials Project"]}, "unpaired_electrons": {"+1": 0, "0": 1, "-1": 0}, "capture_of_a_carrier": {"charge_before": 1, "captures": "electron", "zero_phonon_line_eV": 0.41, "relaxation_energy_eV": 0.26, "mean_phonon_energy_meV": 14, "huang_rhys_factor": 19.2, "classical_barrier_to_nonradiative_capture_eV": 0.02, "emission_peak_if_radiative_eV": null, "emission_width_at_300_K_eV": null}}, "structure": {"cell": {"a": 4.607, "c": 8.91}, "sites": [["Ba", "2a", 0, 0, 0], ["Ag", "2c", "1/3", "2/3", 0.25], ["As", "2d", "1/3", "2/3", 0.75]], "relaxed_in": "r²SCAN+rVV10", "starting_structure": "a measured one from the Crystallography Open Database"}, "ground_state": {"method": "r²SCAN+rVV10", "program": "our DFT code", "energy_above_hull_meV_per_atom": 0, "magnetic_order": "none"}, "notes_on_the_results": {"notes": ["Charges from +1 to −1 were calculated, in a supercell of 48 atoms whose images lie 12.0 Å apart. There, at one mean-value k-point, away from Γ, VASP relaxed 14 defect structures with PBEsol, and then, with r²SCAN+rVV10, the best at each charge that the defect held. A relaxation stops, often at its first step in the second functional, once it is predicted to gain under 4 meV more in the first or 8 meV in the second, and that gain is counted. One that runs out of steps may have up to 50 meV left. The size correction (after Kumagai and Oba) uses a static permittivity of 20 to 22 by axis, from our DFT code's perturbation theory with r²SCAN. That functional gives this crystal a direct gap of only 0.41 eV, so the permittivity is a rough one, from a coarse k-mesh that avoids the points of high symmetry.", "Aligned by the mean electrostatic potential, HSE06's valence-band top lies 0.20 eV below r²SCAN+rVV10's, and its conduction-band bottom 0.19 eV above r²SCAN+rVV10's, whose gap is 0.30 eV with the supercell's settings. Unless it is said below, a deep level stays put while those edges move, so its depth changes by that edge's shift.", "At a charge of +1, it has 3 Ba at 2.54 Å and 1 Ag at 3.07 Å, where As had 3 Ag at 2.66 Å and 6 Ba at 3.47 Å (of which 3 Ba are now 4.53 Å away and 3 Ag are now 3.33 to 3.36 Å away), and lies 1.4 Å off the site. At a charge of 0, with one unpaired electron and 55% of the atoms' spin on one O, two Ag and three Ba, it has 3 Ba at 2.48 Å and 1 Ag at 2.49 Å, where As had 3 Ag at 2.66 Å and 6 Ba at 3.47 Å (of which 3 Ba are now 4.91 to 4.97 Å away and 3 Ag are now 3.50 to 3.53 Å away), and lies 1.9 Å off the site. At a charge of −1, it has 1 Ag at 2.36 Å and 3 Ba at 2.46 Å, where As had 3 Ag at 2.66 Å and 6 Ba at 3.47 Å (of which 3 Ba are now 5.08 to 5.13 Å away and 3 Ag are now 3.50 to 3.54 Å away), and lies 2.1 Å off the site.", "At a charge of +1 the defect can capture an electron from the conduction-band bottom, which frees 0.41 eV. The atoms then move, by 3.9 amu^½ Å in mass-weighted distance, and give 0.26 eV to phonons, so the emission peaks at 0.15 eV. Of that relaxation, 0.08 eV is the correction for the cell's size, mostly for the ions' polarisation beyond it. The motion and its forces are only those within the cell. By the forces that set off that motion, the phonons' mean energy is 14 meV, and so the Huang–Rhys factor is 19. That makes the band 0.14 eV wide at half its height in the cold, and 0.28 eV at 300 K. The two states' parabolas cross 0.02 eV up, which is the classical barrier to capture without light. Any error in HSE06's gap passes into these energies. Stiff modes rule the phonons' mean energy, so the Huang–Rhys factor is a lower bound. By these energies so much of what the capture frees goes to phonons that it would hardly give light, so its peak and width are only for information. In our tests in GaN, this method's emission peaks were 0.15 to 0.9 eV too low.", "The charge 0 is stable by only 0.09 eV, which is within this method's error, so it may not be stable at all. At a charge of −1 it has moved so far that it is really an interstitial beside a vacancy. Only the nearest neighbours are listed, so longer bonds may be left out.", "The remaining notes are on the crystal's structure and ground state.", "In r²SCAN+rVV10, a gap as narrow as this crystal's is often half the real one, or less."], "on_the_method": {"known_error": "Twenty donors' levels were 0.15 eV from measured ones on average, but the seven deeper than 0.1 eV were 0.4 off and the worst 1.4; formation energies were 0.5 eV off for Schottky and Frenkel pairs, nearly all in halides, and a like calculation of neutral oxygen vacancies was 0.8 eV off."}}, "run_times": {"this_property": ["Our DFT code, r²SCAN single point, 2 runs (6 atoms): 6 s (75 k-points) and 8 s (320 k-points) on 4 vCPUs (AMD EPYC).", "Our DFT code, r²SCAN single point with band energies, 2 runs (6 atoms, 196 k-points): 8 s (bands at 3 k-points) and 19 s (bands at 76 k-points) on 4 vCPUs (AMD EPYC).", "Our DFT code, HSE06 single point (6 atoms, 108 k-points): 23 s on 16 vCPUs (Intel Xeon).", "Our DFT code, r²SCAN single point with band energies (6 atoms, 196 k-points, bands at 4 k-points): 10 s on 4 vCPUs (Intel Xeon).", "Our DFT code, r²SCAN DFPT permittivity and Born charges with their ground state (6 atoms, 75 k-points): 5.0 min on 4 vCPUs (Intel Xeon).", "Our DFT code, r²SCAN DFPT Γ-point phonons with their ground state (6 atoms, 75 k-points): 16 min on 4 vCPUs (Intel Xeon).", "pydefect, finite-size charge corrections, 14 runs: 2 to 3 s each on 4 vCPUs, summing to 34 s.", "Its runs, timed or not, include those on the perfect crystal, and any on an element, but not those behind its hull of competing phases."]}}